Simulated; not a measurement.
{"formula": "LaCuTeS", "space_group": "P2_1/c", "property": "effective masses", "method": {"name": "r²SCAN without spin–orbit coupling or phonons, as the bare bands' conductivity masses, averaged over each edge's carriers at 300 K", "program": "The DFT code and BoltzTraP2 26.3.1", "known_error": "In our tests against HSE06 with spin–orbit coupling, r²SCAN's mean masses were 8% off for the electrons of 12 semiconductors and 13% off for the holes of nine, which were mostly too light."}, "notes": ["A carrier's mass is the harmonic mean over directions.", "The distance to the next band is the least at one k-point, among the states within 0.1 eV of the edge.", "Spin–orbit coupling on its heavy atoms can change the masses markedly.", "The remaining notes are on the crystal's structure and ground state.", "r²SCAN puts Cu's and Ag's filled d levels too high, so such a compound's gap is typically 0.6 to 1.1 eV too narrow, and can close.", "With spin–orbit coupling a gap in r²SCAN is usually too narrow, so it needn't be nearer the real one than the gap without."], "structure": {"cell": {"a": 6.514, "b": 7.792, "c": 7.512, "beta": 94.69}, "sites": [["La", "4e", 0.1428, 0.0292, 0.2765], ["Cu", "4e", 0.4289, 0.6541, 0.4564], ["Te", "4e", 0.3805, 0.1088, 0.7228], ["S", "4e", 0.0948, 0.7277, 0.4999]], "relaxed_in": "r²SCAN", "starting_structure": "a measured one from the Crystallography Open Database"}, "values": {"electron_mass_mₑ": 0.47, "electron_masses_by_direction_mₑ": {"at 18° from the normal to the ab plane": 0.23, "along b": 0.62, "at 18° from a": 2.2}, "electron_density_of_states_mass_mₑ": 0.63, "effective_density_of_conduction_states_at_300_K_per_cm3": 1.3e+19, "conduction_bottom_at": "Γ", "distance_to_the_next_conduction_band_eV": 0.92, "hole_mass_mₑ": 0.64, "hole_masses_by_direction_mₑ": {"at 15° from the normal to the ab plane": 0.49, "along b": 0.62, "at 15° from a": 0.96}, "hole_density_of_states_mass_mₑ": 0.83, "effective_density_of_valence_states_at_300_K_per_cm3": 1.9e+19, "valence_top_at": "Γ", "distance_to_the_next_valence_band_eV": 0.0}, "ground_state": {"method": "r²SCAN", "program": "dft", "energy_above_hull_meV_per_atom": 0, "magnetic_order": "none"}, "run_times": {"this_property": ["r²SCAN single point with band energies, 6 runs (16 atoms, 60 k-points): from 13 s (bands at 52 k-points) to 38 s (bands at 320 k-points) on 16 vCPUs (AMD EPYC), summing to 2.8 min.", "BoltzTraP2, band interpolation and Boltzmann transport (16 atoms, 4 bands, 699 irreducible k-points): 22 s on 4 vCPUs (AMD EPYC).", "Together these used 45 vCPU-minutes."]}}